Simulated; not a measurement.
{"formula": "Ru2GaB2", "space_group": "I4/mmm", "property": "optical response and colour of a metal", "method": {"name": "r²SCAN", "program": "dft", "known_error": "In our tests on 21 metals, its reflectance near 633 nm missed the measured one by 4 percentage points in the median, but by 19 to 28 in copper, TiN and AuAl₂, and in an earlier test by 38 in VN."}, "notes": ["The spectrum is that of independent particles, without local fields or spin–orbit coupling. The free electrons' damping isn't calculated, but taken as 0.1 eV. The transitions between bands are smeared by 0.1 eV, and their lifetimes, which would smooth peaks and dips, are left out.", "A reflectance is a flat surface's at normal incidence, and the colour is that of its mirror reflection in daylight. They and ε are means over polarisations. The film is free-standing and has that mean ε, and the sunlight is AM1.5G. The sphere is far smaller than the wavelength, and a value for a range is a mean over photon energy. The dip is the lowest clear local minimum from 390 to 750 nm, and its place is only rough.", "The lowest plasmon is taken as the first energy at which ε₁ rises through zero with an ε₂ under 2, or under 5 if that zero is sharp. The strongest peak of energy loss can lie far higher."], "values": {"unscreened_plasma_energy_of_free_electrons_eV": 4.82, "least_unscreened_plasma_energy_over_polarisations_eV": 1.49, "polarisation_of_plasmon_and_onset": "across c", "lowest_plasmon_eV": 1.51, "interband_onset_eV": null, "width_of_clear_window_above_plasmon_eV": 0.0, "reflectance_percent": {"450 nm": 44, "550 nm": 44, "633 nm": 37, "650 nm": 36}, "permittivity_at_633_nm": {"ε1": 16, "ε2": 8.3}, "dip_in_reflectance": {"wavelength_nm": 390, "reflectance_percent": 42}, "interband_ε2": {"0.5 eV": 9.5, "0.75 eV": 9.2, "1 eV": 4.5, "1.25 eV": 3.5, "1.5 eV": 4.3, "2 eV": 8.4, "3 eV": 17, "5 eV": 11}, "colour_CIELAB": {"L*": 72, "a*": -5, "b*": -2, "C*": 6}, "sunlight_absorbed_by_an_opaque_piece_percent": 50, "daylight_through_a_10_nm_film_percent": 28, "width_of_hyperbolic_range_eV": 1.06, "absorption_of_a_small_sphere_in_water_um2_per_um3": {"400 to 700 nm": 8.8, "700 to 1350 nm": 9.9}, "mean_interband_ε2_from_800_to_2500_nm": 6.2}, "structure": {"cell": {"a": 2.907, "c": 12.76}, "sites": [["Ru", "4e", 0, 0, 0.3768], ["Ga", "2a", 0, 0, 0], ["B", "4d", 0, 0.5, 0.25]], "relaxed_in": "r²SCAN", "starting_structure": "a calculated one from the Alexandria database"}, "ground_state": {"method": "r²SCAN", "program": "dft", "energy_above_hull_meV_per_atom": 70, "magnetic_order": "none"}, "notes_on_the_results": {"notes": ["The free electrons' plasma energy is 4.82 eV (5.8 across c and 1.5 along c). The plasmon is given for light polarised across c, where the crystal conducts best. With the transitions between bands, the lowest plasmon lies at 1.51 eV, where that polarisation's ε₁ rises through zero and ε₂, with the free electrons' part, is 3.1. With such a loss a zero counts only if its width is under a fifth of its energy, and this one's width is 0.19 eV, which depends on the assumed damping. By axis, the lowest plasmons are: 1.51 eV across c and none under 8 eV (a zero at 0.28 eV is too damped) along c.", "Up to 8 eV, the mean ε₂ of the transitions between bands has a local peak of 21 at 3.4 eV. For light polarised across c, the ε₂ of the transitions between bands is already over 1 at 0.3 eV, the lowest energy that is looked at, so no onset is given. It is over 1 at the plasmon, so no clear window, in which it would stay under 1, opens there.", "At 633 nm, by axis, ε is 9.7 + 6.1i across c and 28 + 13i along c. Depending on the polarisation, it reflects 31% across c and 49% along c, a contrast of 18 points.", "Between 0.5 and 5 eV, a small sphere of it in water absorbs with its most prominent peak at 1.41 eV, where its cross-section for each volume is 31 μm² per μm³ and ε is −3.2 + 3.2i for the polarisation that absorbs most. The sphere's plasmon needs ε₁ near −3.5 and a small ε₂.", "From 0.34 eV to 1.40 eV the crystal is hyperbolic: ε₁ is negative for one polarisation and positive for another, and in both larger in size than ε₂. The loss matters least at 0.96 eV, where ε is −27 + 7.9i across c and 24 + 6.7i along c. Its lower end is set by the positive ε₁, and just beyond it ε is 7.9 + 8.5i along c. Its upper end is set by the negative ε₁, and just beyond it ε is −3.2 + 3.2i across c."]}, "run_times": {"this_property": ["r²SCAN single point with independent-particle optics (5 atoms, 1,125 k-points, 55 bands, k·p interpolation between the k-points): 37 s on 4 vCPUs (AMD EPYC)."]}}